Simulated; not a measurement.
{"formula": "Mg5AgGa4", "space_group": "P4/mmm", "property": "plasma frequency and Fermi velocity", "method": {"name": "r²SCAN", "program": "The DFT code and BoltzTraP2 26.3.1", "known_error": "In our tests on 28 metals, its plasma frequencies missed the measured ones by 13% in the median and were mostly too high, most of all in the magnets Fe and FeSn, at 1.7 and 2.6 times the measured."}, "notes": ["BoltzTraP2 interpolated the bands from 4872 irreducible k-points. The sums over the Fermi surface are at 300 K, without spin–orbit coupling. The plasma frequency is Drude's, unscreened. All electrons are taken to have one mean free path λ, which isn't calculated. Correlations that make electrons heavier are left out."], "structure": {"cell": {"a": 3.37, "c": 16.304}, "sites": [["Mg", "1a", 0, 0, 0], ["Mg", "2g", 0, 0, 0.201], ["Mg", "2g", 0, 0, 0.4023], ["Ag", "1d", 0.5, 0.5, 0.5], ["Ga", "2h", 0.5, 0.5, 0.1005], ["Ga", "2h", 0.5, 0.5, 0.3018]], "relaxed_in": "r²SCAN", "starting_structure": "a calculated one from the Alexandria database"}, "values": {"plasma_frequency_eV": 8.56, "rms_fermi_velocity_1e5_m_per_s": 13.1, "resistivity_times_mean_free_path_1e-16_ohm_m2": 9.25, "lowest_plasma_frequency_eV": 7.76, "highest_plasma_frequency_eV": 8.93, "resistivity_times_mean_free_path_along_best_axis_1e-16_ohm_m2": 8.65, "resistivity_times_mean_free_path_along_worst_axis_1e-16_ohm_m2": 10.7}, "ground_state": {"method": "r²SCAN", "program": "dft", "energy_above_hull_meV_per_atom": 49, "magnetic_order": "none"}, "notes_on_the_results": {"notes": ["The plasma frequency is 8.93 eV in the ab plane and 7.76 along c, with a root mean square of 8.56. On their own k-mesh, these sums have 0.30 states per eV and atom at the Fermi level.", "The resistivity times λ is 8.65 × 10⁻¹⁶ Ω m² in the ab plane and 10.7 along c, with a harmonic mean of 9.25."]}, "run_times": {"this_property": ["r²SCAN single point with band energies (10 atoms, 256 k-points, bands at 56 k-points): 17 s on 4 vCPUs (AMD EPYC).", "r²SCAN single point with band energies, 13 runs (10 atoms, 256 k-points): from 7 s (bands at 128 k-points) to 32 s (bands at 1,624 k-points) on 16 vCPUs (AMD EPYC), summing to 3.5 min.", "BoltzTraP2, band interpolation and Boltzmann transport, 5 runs (10 atoms): from 23 s (11 bands, 56 irreducible k-points) to 58 s (11 bands, 1,810 irreducible k-points) on 4 vCPUs (AMD EPYC), summing to 2.7 min.", "BoltzTraP2, band interpolation and Boltzmann transport (10 atoms, 11 bands, 4,872 irreducible k-points): 2.4 min on 32 vCPUs (AMD EPYC).", "Together these used 2.4 vCPU-hours."]}}